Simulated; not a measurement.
{"formula": "NiMn4O8", "space_group": "C2/m", "property": "surface energy and band edges", "of": {"face": "(2 0 -1)", "terminations": ["Ni, with 2 O at 1.32 Å beneath it as cut", "2 O, with O at 0.17 Å beneath it as cut"]}, "method": {"name": "r²SCAN+U (U = 2.4 eV on Ni and 1.7 eV on Mn) on a slab", "program": "dft"}, "notes": ["The cut breaks 9.9 Ni–O (2.07 to 2.10 Å) bonds per nm², for the two new faces together.", "The slab's two sides differ, so its energy and stress are their means, and any pair of numbers is in the order of the terminations.", "With a U, the d or f electrons at a face may have several states, and no other was sought.", "The slab is bare and stoichiometric. A learned potential (PET-OMat) chose its cut.", "The remaining notes are on the crystal's structure and ground state.", "In our tests on oxides, the gap in r²SCAN with a U missed measured ones by 0.5 eV on average, and was about as often too wide as too narrow.", "r²SCAN+U can choose the wrong magnetic order, or give one to a crystal that really has none."], "caution": "Some of these results are doubtful; see the notes after them.", "structure": {"cell": {"a": 9.719, "b": 5.674, "c": 6.759, "beta": 128.57}, "sites": [["Ni", "2a", 0, 0, 0], ["Mn", "4h", 0, 0.2521, 0.5], ["Mn", "4i", 0.2714, 0, 0.0047], ["O", "4i", 0.0196, 0, 0.7073], ["O", "4i", 0.4997, 0, 0.6912], ["O", "8j", 0.2074, 0.2308, 0.1422]], "relaxed_in": "r²SCAN+U (U = 2.4 eV on Ni and 1.7 eV on Mn)", "starting_structure": "a calculated one from the Alexandria database", "slab": {"atoms": 130, "thickness_A": 24.1, "surface_cell": {"a": 6.03, "b": 10.04, "gamma": 94.0}}}, "values": {"mean_surface_energy_J_per_m2": null, "ionisation_energy_eV": null, "electron_affinity_eV": null}, "ground_state": {"method": "r²SCAN+U", "program": "dft", "energy_above_hull_meV_per_atom": 61, "magnetic_order": "ferrimagnetic"}, "notes_on_the_results": {"notes": ["As cut, the slab has an electric field inside, from a polar cut or from charge that passes between its sides, and it wasn't relaxed. Another termination of this face needn't have one. Such a field tilts a slab's levels, and makes its energy depend on its thickness. So its figures are unreliable, and none is given as a value.", "The remaining notes are on the crystal's structure and ground state.", "Learned potentials relaxed some other structures of this formula and put them higher, and DFT didn't calculate them, so one may still be lower."], "on_the_method": {"known_error": "None applies, since it gives no value."}}, "run_times": {"this_property": ["The learned potential PET-OMat, first guess at the structure, which DFT may not use (13 atoms): 10 s on 4 vCPUs (Intel Xeon).", "The learned potential PET-OMat, screening and relaxations of candidate slabs, 4 runs (at most 96 atoms): from 79 s (1 face) to 4.4 min (14 faces) on 16 vCPUs (AMD EPYC), summing to 8.9 min.", "r²SCAN+U single point, 16 runs (spin-polarised): from 17 s (26 atoms, 40 k-points) to 7.3 min (130 atoms, 8 k-points, cell with vacuum) on 16 vCPUs, summing to 33 min.", "r²SCAN+U single point, 3 runs (13 atoms, spin-polarised): from 26 s (80 k-points) to 32 s (84 k-points) on 4 vCPUs (Intel Xeon), summing to 89 s.", "r²SCAN+U single point (130 atoms, 54 k-points, spin-polarised, cell with vacuum): 33 min on 32 vCPUs (Intel Xeon).", "r²SCAN+U relaxation in a fixed cell, 9 runs (spin-polarised): from 19 s (13 atoms, 84 k-points, 5 steps) to 4.7 min (130 atoms, 6 k-points, cell with vacuum, 6 steps) on 16 vCPUs, summing to 17 min.", "r²SCAN+U single point with band energies, 3 runs (spin-polarised, cell with vacuum): from 3.0 min (65 atoms, 12 k-points, bands at 29 k-points) to 7.5 min (130 atoms, 8 k-points, bands at 17 k-points) on 16 vCPUs, summing to 17 min.", "r²SCAN+U single point with band energies (13 atoms, 45 k-points, bands at 1 k-point, spin-polarised): 18 s on 4 vCPUs (Intel Xeon).", "HSE06 single point with band energies (13 atoms, 45 k-points, bands at 4 k-points, spin-polarised): 24 s on 16 vCPUs (AMD EPYC).", "HSE06 single point, 2 runs (spin-polarised, cell with vacuum): 31 min (39 atoms, 6 k-points) and 68 min (52 atoms, 4 k-points) on 16 vCPUs.", "HSE06 single point (78 atoms, 4 k-points, spin-polarised, cell with vacuum): 75 min on 32 vCPUs (AMD EPYC).", "Together these used 105 vCPU-hours.", "These runs were for 5 cuts of its faces together."]}}